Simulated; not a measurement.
{"series": "Defects on In's site in ordered InGaZnO4, at a charge of −2, as scatterers of heat", "what_changes": "the guest", "about": "These values are gathered from the members' own records, and the series may have further members that aren't given here. A pair of members is compared in the methods that have both. The methods disagree on it if two put it in opposite orders, each by more than any stated margin, and it's otherwise too close to tell if one is within that margin. Signs are counted likewise. A percentage is null where the mean size is within the margin. Agreement between methods doesn't show that they're right.", "quantities": [{"quantity": "the thermal resistivity that 1e20 defects per cm³ add at 300 K, in m K/kW", "methods_and_checks": ["Each value is from VASP's force constants in that method, our T-matrix for one defect, and phono3py's Boltzmann equation, with our own sum over the three lowest branches. HSE06 and PBEsol take part of their force constants from r²SCAN, so the three aren't independent. Scattering by free carriers is left out, and for dopants that give them the measured added resistivity is typically four times r²SCAN's. For other impurities r²SCAN's is typically off by a factor of 1.6, either way. Both missed our pass mark of 1.5. Defects nearly always lower the conductivity, so the tally of signs says little here."], "members": [{"member": "Li", "note": "It's rough in every method, for a reason that its own record gives.", "r²SCAN": 10.7, "HSE06": 11.0, "PBEsol": 10.8}, {"member": "Na", "r²SCAN": 6.92, "HSE06": 6.55, "PBEsol": 7.12}, {"member": "K", "r²SCAN": 5.97, "HSE06": 5.56, "PBEsol": 6.48}], "agreement": {"all methods": {"on_each_member's_sign": {"agree": 3, "disagree": 0}, "on_each_pair's_order": {"agree": 3, "disagree": 0}}, "HSE06 against r²SCAN": {"on_each_member's_sign": {"agree": 3, "disagree": 0}, "on_each_pair's_order": {"agree": 3, "disagree": 0}, "mean_difference": -0.16, "mean_absolute_difference_as_percent_of_the_mean_size": 4.6, "mean_absolute_difference_in_changes_between_members_as_percent_of_their_mean_size": 15.0}, "PBEsol against r²SCAN": {"on_each_member's_sign": {"agree": 3, "disagree": 0}, "on_each_pair's_order": {"agree": 3, "disagree": 0}, "mean_difference": 0.27, "mean_absolute_difference_as_percent_of_the_mean_size": 3.4, "mean_absolute_difference_in_changes_between_members_as_percent_of_their_mean_size": 8.7}}}, {"quantity": "the fall in the conductivity, as a mean over directions, at 300 K with 1e20 defects per cm³, in per cent", "methods_and_checks": ["Each value is from VASP's force constants in that method, our T-matrix for one defect, and phono3py's Boltzmann equation, with our own sum over the three lowest branches. HSE06 and PBEsol take part of their force constants from r²SCAN, so the three aren't independent. Scattering by free carriers is left out, and for dopants that give them the measured added resistivity is typically four times r²SCAN's. For other impurities r²SCAN's is typically off by a factor of 1.6, either way. Both missed our pass mark of 1.5. Defects nearly always lower the conductivity, so the tally of signs says little here."], "members": [{"member": "Li", "note": "It's rough in every method, for a reason that its own record gives.", "r²SCAN": 20.8, "HSE06": 21.9, "PBEsol": 20.2}, {"member": "Na", "r²SCAN": 14.6, "HSE06": 14.3, "PBEsol": 14.2}, {"member": "K", "r²SCAN": 12.8, "HSE06": 12.4, "PBEsol": 13.1}], "agreement": {"margin": 1.0, "all methods": {"on_each_member's_sign": {"agree": 3, "disagree": 0}, "on_each_pair's_order": {"agree": 3, "disagree": 0}}, "HSE06 against r²SCAN": {"on_each_member's_sign": {"agree": 3, "disagree": 0}, "on_each_pair's_order": {"agree": 3, "disagree": 0}, "mean_difference": 0.133, "mean_absolute_difference_as_percent_of_the_mean_size": 3.7, "mean_absolute_difference_in_changes_between_members_as_percent_of_their_mean_size": 18.7}, "PBEsol against r²SCAN": {"on_each_member's_sign": {"agree": 3, "disagree": 0}, "on_each_pair's_order": {"agree": 3, "disagree": 0}, "mean_difference": -0.233, "mean_absolute_difference_as_percent_of_the_mean_size": 2.7, "mean_absolute_difference_in_changes_between_members_as_percent_of_their_mean_size": 11.3}}}, {"quantity": "the guest's mean stiffness against being moved alone, as a change in per cent from that of the atom that it replaces", "methods_and_checks": ["Each value is from VASP's force constants in that method, our T-matrix for one defect, and phono3py's Boltzmann equation, with our own sum over the three lowest branches. HSE06 and PBEsol take part of their force constants from r²SCAN, so the three aren't independent. Scattering by free carriers is left out, and for dopants that give them the measured added resistivity is typically four times r²SCAN's. For other impurities r²SCAN's is typically off by a factor of 1.6, either way. Both missed our pass mark of 1.5."], "members": [{"member": "Li", "note": "It's rough in every method, for a reason that its own record gives.", "r²SCAN": -88.0, "HSE06": -89.0, "PBEsol": -88.0}, {"member": "Na", "r²SCAN": -70.0, "HSE06": -71.0, "PBEsol": -70.0}, {"member": "K", "r²SCAN": -54.0, "HSE06": -54.0, "PBEsol": -54.0}], "agreement": {"margin": 2.0, "all methods": {"on_each_member's_sign": {"agree": 3, "disagree": 0}, "on_each_pair's_order": {"agree": 3, "disagree": 0}}, "HSE06 against r²SCAN": {"on_each_member's_sign": {"agree": 3, "disagree": 0}, "on_each_pair's_order": {"agree": 3, "disagree": 0}, "mean_difference": -0.667, "mean_absolute_difference_as_percent_of_the_mean_size": 0.9, "mean_absolute_difference_in_changes_between_members_as_percent_of_their_mean_size": 2.9}, "PBEsol against r²SCAN": {"on_each_member's_sign": {"agree": 3, "disagree": 0}, "on_each_pair's_order": {"agree": 3, "disagree": 0}, "mean_difference": 0.0, "mean_absolute_difference_as_percent_of_the_mean_size": 0.0, "mean_absolute_difference_in_changes_between_members_as_percent_of_their_mean_size": 0.0}}}]}